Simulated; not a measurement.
{"series": "CH3CH2OH* + F* → CH3CH2O* + HF* on Ir(111)", "what_changes": "the layer that covers the face", "about": "These values are gathered from the members' own records, and the series may have further members that aren't given here. A pair of members is compared in the methods that have both. The methods disagree on it if two put it in opposite orders, each by more than any stated margin, and it's otherwise too close to tell if one is within that margin. Signs are counted likewise. A percentage is null where the mean size is within the margin. Agreement between methods doesn't show that they're right.", "quantities": [{"quantity": "the top above the reactants, in eV", "methods_and_checks": ["Plane-wave PAW DFT. rev-vdW-DF2 made the structures and vibrations, from starts that learned potentials proposed, and r²SCAN+rVV10, optB88-vdW and RPBE are single points on those structures. optB88-vdW is close kin to rev-vdW-DF2, so their agreement shows little. RPBE has no dispersion, so it binds large fragments too weakly, to the slab and to each other. A star marks what is adsorbed. Energies are electronic, with no zero-point energy unless they say so. PET-MAD ran with D3 dispersion. A covered cell keeps its whole layer, and no barrier to getting through that is counted. Against 15 barriers of small molecules on Ru, Rh, Ir and NiAl, derived from measurements (three are those of functionals that match molecular beams, one of them RPBE), the mean absolute error was 0.41 eV (46% of the mean size) in rev-vdW-DF2, 0.50 (55%) in r²SCAN+rVV10, 0.35 (39%) in optB88-vdW and 0.16 (18%) in RPBE. On average rev-vdW-DF2 put the 7 from the gas 0.56 eV (77%) too low, the 5 splittings on the surface 0.29 eV (31%) too low and the 3 recombinations 0.28 eV (22%) too high. In rev-vdW-DF2, 29 differences between them of over 0.2 eV (0.87 on average) were 58% off, and 86% had the right sign. So rev-vdW-DF2 missed our pass mark (0.2 eV and 25%, with differences under 50% off and 85% right in sign). RPBE met it. Trends between faces are barely tested. No measured case had a halogen, a precursor or a large ligand, or was on Mo or a silicide. That check is of clean faces. Among spectators only two values were checked, water's binding among O on Ru and CO's barrier to burning among O on Rh (with 0.44 of a layer, against the measured 0.5), and the mean absolute error was 0.18 eV (20% of the mean size) in rev-vdW-DF2, 0.33 (37%) in r²SCAN+rVV10, 0.18 (21%) in optB88-vdW and 0.27 (30%) in RPBE. These are too few for a pass."], "members": [{"member": "none", "rev-vdW-DF2": 0.14, "r²SCAN+rVV10": 0.24, "optB88-vdW": 0.16, "RPBE": 0.1}, {"member": "F*, 12 in the cell, or 11.6 a nm²", "note": "On the lowest proposed path DFT couldn't converge this step's saddle, so the barrier is only an estimate, which may be too high or too low.", "rev-vdW-DF2": 0.35, "r²SCAN+rVV10": 0.34, "optB88-vdW": 0.39, "RPBE": 0.29}], "agreement": {"margin": 0.05, "all methods but RPBE": {"on_each_member's_sign": {"agree": 2, "disagree": 0}, "on_each_pair's_order": {"agree": 1, "disagree": 0}}, "all methods": {"on_each_member's_sign": {"agree": 2, "disagree": 0}, "on_each_pair's_order": {"agree": 1, "disagree": 0}}, "r²SCAN+rVV10 against rev-vdW-DF2": {"on_each_member's_sign": {"agree": 2, "disagree": 0}, "on_each_pair's_order": {"agree": 1, "disagree": 0}, "mean_difference": 0.045, "mean_absolute_difference_as_percent_of_the_mean_size": 22.4, "mean_absolute_difference_in_changes_between_members_as_percent_of_their_mean_size": 52.4}, "optB88-vdW against rev-vdW-DF2": {"on_each_member's_sign": {"agree": 2, "disagree": 0}, "on_each_pair's_order": {"agree": 1, "disagree": 0}, "mean_difference": 0.03, "mean_absolute_difference_as_percent_of_the_mean_size": 12.2, "mean_absolute_difference_in_changes_between_members_as_percent_of_their_mean_size": 9.5}, "RPBE against rev-vdW-DF2": {"on_each_member's_sign": {"agree": 2, "disagree": 0}, "on_each_pair's_order": {"agree": 1, "disagree": 0}, "mean_difference": -0.05, "mean_absolute_difference_as_percent_of_the_mean_size": 20.4, "mean_absolute_difference_in_changes_between_members_as_percent_of_their_mean_size": 9.5}}}]}